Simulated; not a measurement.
{"formula": "Ru", "space_group": "P6_3/mmc", "property": "dilute substitutional solute", "of": {"solute": "Ag"}, "method": {"name": "r²SCAN supercell, relaxed in a fixed cell and corrected for its strain", "program": "dft", "known_error": "In pure non-magnetic metals, plain r²SCAN missed 22 measured heats of solution by 0.13 eV on average and up to 0.5, 32 changes of volume by 0.6 Å³ and up to 3.8, with transition metals' the worst, and 18 bindings with a vacancy by 0.07 eV and up to 0.2, and all three heats at saturation were 0.3 to 0.7 eV too high."}, "notes": ["One atom of Ag took the place of one of Ru in a supercell of 48 atoms that repeats every 9.4 Å, and the atoms were relaxed in the fixed cell.", "No site between the atoms was calculated. Each relaxation kept its starting symmetry, so a lower form with less would have been missed. Zero-point motion and the entropy of vibrations are left out."], "values": {"replaces": "Ru", "heat_of_solution_from_its_element_eV": 2.01, "heat_of_solution_at_saturation_eV": 2.01, "change_of_volume_Å3_per_solute_atom": 3.0, "strongest_binding_with_a_neighbouring_vacancy_eV": 0.38}, "structure": {"cell": {"a": 2.704, "c": 4.261}, "sites": [["Ru", "2c", "1/3", "2/3", 0.25]], "relaxed_in": "r²SCAN", "starting_structure": "a measured one from the Crystallography Open Database"}, "ground_state": {"method": "r²SCAN", "program": "dft", "energy_above_hull_meV_per_atom": 0, "magnetic_order": "none"}, "notes_on_the_results": {"notes": ["Its heat of solution is 2.01 eV, counted from fcc Ag (space group Fm-3m). None of the compounds of Ag that were calculated would form first, so the heat at saturation is the same. The higher that is, the less dissolves.", "Relaxing moves the nearest atoms: 12 Ru by 0.05 Å outwards on average. By the cell's stress and the host's bulk modulus, each atom of Ag would swell the crystal by 3.0 Å³, or 22% of a mean atom's volume. The Ag has next to no moment.", "Its binding energy with a vacancy of Ru at 2.70 Å is 0.38 eV, so they attract. There the Ag moves 0.10 Å towards the empty site. With other neighbours it is 0.38 eV for Ru at 2.64 Å. Each is counted from the solute and the vacancy in cells of their own, with every cell corrected for its strain."]}, "run_times": {"this_property": ["Choice of a supercell: 3 s on 16 vCPUs (AMD EPYC).", "r²SCAN single point, 3 runs (2 atoms, 5,184 k-points): 7 to 11 s each on 4 vCPUs (AMD EPYC), summing to 25 s.", "r²SCAN single point, 10 runs: from 44 s (48 atoms, 3×3×3 k-mesh, spin-polarised) to 4.8 min (47 atoms, 6×6×6 k-mesh) on 16 vCPUs (AMD EPYC), summing to 22 min.", "r²SCAN relaxation in a fixed cell, 8 runs (3×3×3 k-mesh): from 30 s (48 atoms, 4 steps) to 70 s (47 atoms, 5 steps) on 16 vCPUs (AMD EPYC), summing to 6.4 min.", "Together these used 7.6 vCPU-hours.", "Its runs, timed or not, include those on the perfect crystal, but not any shared ones behind its elements' energies and its competing phases."]}}